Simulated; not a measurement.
{"molecule": "FeOF", "what": "How fluorooxoiron ionises, takes up an electron and breaks into ions, in the gas", "formula": "FFeO", "about": "Each species is calculated as one molecule in vacuum, in its lowest form found. Molecules are chosen to fill series, and some have never been made.", "series": ["The ions of MOF, in the gas", "The ions of Fe(O)X, in the gas", "The ions of FeOFₙ, in the gas", "Ions by the loss of O from MOF, in the gas", "Ions by the loss of O from Fe(O)X, in the gas", "Ions by the loss of O from FeOFₙ, in the gas", "Ions by the loss of F from MOF, in the gas", "Ions by the loss of X from Fe(O)X, in the gas"], "method": {"program": "PySCF 2.15.1, with density fitting. Our own code converges most of its orbitals, by direct minimisation, moves the atoms, and does some of its sums in a faster order.", "structures": "Relaxed in ωB97X-D3(BJ) and def2-TZVP (def2-SVP on C and H past 12 atoms), with core potentials beyond Kr, and with diffuse s and p functions for an anion. Differences of its forces gave the harmonic vibrations. Hirshfeld's charges and spins rest on spherical, spin-restricted Hartree–Fock atoms in their ground configurations, with fractional fillings.", "search": "A neutral's shapes, conformers and spins were searched with the learned potential OrbMol-v2, and then with DFT. Each ion was relaxed in its likely spins, first in def2-SVP, from the neutral's structure, from forms that the potential proposed and, with up to 8 atoms, from stretched and bent ones. It's the lowest form that any start reached, even if its bonds changed. Other isomers weren't searched for, and may lie lower.", "energies": "Differences of single points on those structures, with all electrons and scalar relativity (X2C), in x2c-TZVPPall with diffuse s, p and d functions (on H, x2c-TZVPall with a diffuse s). Each electronic state is the lowest found in ωB97X-D3(BJ), and the other methods start from it. Open shells are unrestricted, and so is a singlet where that was found to lower it. The main method is ωB97M-V, whose VV10 term is added after convergence, and B2GP-PLYP is a double hybrid. Each species has the spin that is lowest in ωB97M-V, unless all three other functionals put another lower. PBE0, and r²SCAN more so, tend to spread a hole or an extra electron too widely, which makes such ions too stable. An anion counts only if it holds its electron, in ωB97M-V and at its own structure, since the energy of one that doesn't depends on the basis.", "CCSD(T)": "On BHandHLYP's determinant of the same state, in x2c-QZVPPall with diffuse s to f functions (on H, x2c-TZVPPall with diffuse s and p). The empty orbitals are cut to the natural ones with fillings over about 10⁻⁴, and MP2 adds the rest. The valence is correlated, with the outer core of groups 1 to 12 and the filled d shell of groups 13 and 14. It isn't extrapolated to a complete basis.", "shared_terms": "Every method's value includes the same spin–orbit shift, from two-component X2C with Boettger's screening, in a split-valence basis, with 30% exact and 70% non-collinear Slater exchange, whose spin part is scaled where a transition metal's spin would otherwise change. In tests that scaling itself lowered a state by up to 0.14 eV (2% of an ionisation energy), and which states had it isn't recorded. The shift can also miss much of a degenerate level's lowering, which matters most in small radicals of heavy metals. Adiabatic values and thresholds are for 0 K, with the same unscaled zero-point energies. Vertical ones have none. An affinity is positive where the anion lies below the neutral.", "neutrals_whose_search_was_refined_in_PBE0-D3(BJ)_in_dft": ["FeF"]}, "checks_against_measurements": ["On 24 measured vertical ionisation energies of transition metals' compounds (d⁰ and d¹⁰ halides and oxides, metallocenes and two carbonyls), ωB97M-V is off by a mean of 0.22 eV (2.3%), which passes the limit of 5% that was set beforehand, as do its trends. It had no case like this one, so this counts as unchecked.", "On 23 measured adiabatic ionisation energies of transition metals' compounds (small oxides, carbonyls, Cp compounds and three monofluorides), ωB97M-V is off by a mean of 0.22 eV (2.9%), which passes the limit of 5% that was set beforehand, as do its trends. It had no case like this one, so this counts as unchecked.", "On 36 measured adiabatic electron affinities of transition metals' compounds (mostly oxides and carbonyls, with only two halides), ωB97M-V is off by a mean of 0.20 eV (9.8%), which passes the limit of 12% that was set beforehand, as do its trends. It had no case like this one, so this counts as unchecked.", "On 14 measured vertical detachment energies (two thirds of them of metal halides' closed-shell anions), ωB97M-V is off by a mean of 0.13 eV (2.7%), but that is too few to judge. It gave no value for 1 more. Its mean signed error is -2.0%, and its largest is 0.22 eV. Its differences between related molecules are 17% off, and 5 of the 5 that are clearly not zero have the right sign. The other methods' mean errors are PBE0-D3(BJ) 11.1% on 14, r²SCAN-D4 15.0% on 14, B2GP-PLYP-D3(BJ) 5.4% on 14, CCSD(T) 1.2% on 14.", "On 16 measured thresholds of dissociative ionisation (of halomethanes, three hydrides and three carbonyls), ωB97M-V is off by a mean of 0.25 eV (2.1%), which passes the limit of 3% that was set beforehand, as do its trends. It had no case like this one, so this counts as unchecked.", "Vertical affinities and the other thresholds have no check of their own."], "check_of_the_search": "120 of these molecules, of up to 25 atoms, were drawn at random and calculated again from other starts, with twice the search. Of 63 main-group ones, 59 kept their ionisation energies and adiabatic affinity within 0.05 eV (about 0.5% of an ionisation energy), and in 1 a value changed by over 0.2 eV or only one search found the ion. Of 57 with a transition metal, 54 kept their ionisation energies and adiabatic affinity within 0.05 eV (about 0.5% of an ionisation energy), and in none a value changed by over 0.2 eV or only one search found the ion.", "check_in_a_second_code": "Psi4 1.11 repeated ωB97M-V's single points for 56 small molecules drawn at random, from its own first guess and with no search for the electronic state. Of 99 adiabatic ionisation energies and affinities, 88 agree within 0.02 eV (about 0.2% of an ionisation energy, or 1% of an affinity), and 9 differ by over 0.1 eV. In 8 of those Psi4's total energies are the higher, as they would be if it stopped in a higher state. The median difference is 0.3 meV. ", "doubts": ["Some of these results are doubtful; see the notes after them."], "ionisation": {"vertical_ionisation_energy": {"eV": {"ωB97M-V": 11.13, "PBE0-D3(BJ)": 11.08, "r²SCAN-D4": 11.03, "B2GP-PLYP-D3(BJ)": 11.57, "CCSD(T)": 11.28}, "agreement": "They agree on its sign, and span 0.54 eV (5% of ωB97M-V's).", "of_which_eV": {"spin–orbit": 0.0}}, "adiabatic_ionisation_energy": {"eV": {"ωB97M-V": 10.82, "PBE0-D3(BJ)": 10.76, "r²SCAN-D4": 10.33, "B2GP-PLYP-D3(BJ)": 11.59, "CCSD(T)": 10.77}, "agreement": "They agree on its sign, and span 1.26 eV (12% of ωB97M-V's).", "of_which_eV": {"zero-point": 0.02, "spin–orbit": 0.0}}, "the_ion's_relaxation_from_the_neutral's_structure_in_ωB97M-V_eV": -0.33, "the_orbital_that_is_emptied_in_ωB97M-V": {"percent_on": {"O 2p": 94, "Fe 3d": 4}, "rms_radius_Å": 1.0, "without_that_electron_it_is_a": "quintet"}}, "attachment": {"vertical_electron_affinity": {"eV": {"ωB97M-V": 2.47, "PBE0-D3(BJ)": 2.27, "r²SCAN-D4": 2.21, "B2GP-PLYP-D3(BJ)": 2.2, "CCSD(T)": 2.15}, "agreement": "They agree on its sign, and span 0.32 eV (13% of ωB97M-V's).", "of_which_eV": {"spin–orbit": 0.0}}, "adiabatic_electron_affinity": {"eV": {"ωB97M-V": 2.54, "PBE0-D3(BJ)": 2.31, "r²SCAN-D4": 2.23, "B2GP-PLYP-D3(BJ)": 2.26, "CCSD(T)": 2.2}, "agreement": "They agree on its sign, and span 0.34 eV (13% of ωB97M-V's).", "of_which_eV": {"zero-point": 0.0, "spin–orbit": 0.0}}, "anion's_vertical_detachment_energy": {"eV": {"ωB97M-V": 2.66, "PBE0-D3(BJ)": 2.45, "r²SCAN-D4": 2.35, "B2GP-PLYP-D3(BJ)": 2.36, "CCSD(T)": 2.34}, "agreement": "They agree on its sign, and span 0.32 eV (12% of ωB97M-V's).", "of_which_eV": {"spin–orbit": 0.0}}, "the_ion's_relaxation_from_the_neutral's_structure_in_ωB97M-V_eV": -0.07, "the_extra_electron's_orbital_in_the_relaxed_anion_in_ωB97M-V": {"percent_on": {"Fe 3d": 100}, "rms_radius_Å": 0.8, "without_that_electron_it_is_a": "sextet"}}, "breaking": {"a_threshold_is": "The least energy that an electron has to bring, for two parts at rest in their lowest forms. An ion can appear later than that, since no barrier or rate of breaking is calculated, and attachment happens only at the molecule's resonances, which aren't calculated either. A negative threshold means that the step gives out energy. To break a bond into neutrals or an ion pair, an electron usually has to excite the molecule first, which can take several eV more than the energy given. Only the breaks that are listed were calculated, and another, such as one within a ligand or the loss of H2 or HX, may need less.", "breaks": [{"parts": [{"species": "FeF", "name": "iron monofluoride", "spins": {"FeF": "sextet", "FeF⁺": "quintet", "FeF⁻": "quintet"}, "in_ωB97M-V_eV": {"adiabatic ionisation energy": 8.07, "adiabatic electron affinity": 1.54}}, {"species": "O", "name": "oxygen atom", "spins": {"O": "triplet", "O⁺": "quartet", "O⁻": "doublet"}, "in_ωB97M-V_eV": {"adiabatic ionisation energy": 13.79, "adiabatic electron affinity": 1.47}}], "thresholds": [{"bond dissociation energy at 0 K": "FeOF → FeF + O", "eV": {"ωB97M-V": 4.24, "PBE0-D3(BJ)": 4.27, "r²SCAN-D4": 4.9, "B2GP-PLYP-D3(BJ)": 4.42, "CCSD(T)": 4.61}, "agreement": "They agree on its sign, and span 0.66 eV (16% of ωB97M-V's).", "of_which_eV": {"zero-point": -0.06, "spin–orbit": 0.0}}, {"dissociative ionisation": "e⁻ + FeOF → FeF⁺ + O + 2 e⁻", "eV": {"ωB97M-V": 12.31, "PBE0-D3(BJ)": 12.53, "r²SCAN-D4": 13.21, "B2GP-PLYP-D3(BJ)": 12.64, "CCSD(T)": 12.87}, "agreement": "They agree on its sign, and span 0.90 eV (7% of ωB97M-V's).", "of_which_eV": {"zero-point": -0.05, "spin–orbit": 0.0}, "dissociation_energy_of_FeOF⁺_into_these_in_ωB97M-V_eV": 1.49}, {"dissociative ionisation": "e⁻ + FeOF → FeF + O⁺ + 2 e⁻", "eV": {"ωB97M-V": 18.03, "PBE0-D3(BJ)": 18.1, "r²SCAN-D4": 18.59, "B2GP-PLYP-D3(BJ)": 18.06, "CCSD(T)": 18.12}, "agreement": "They agree on its sign, and span 0.56 eV (3% of ωB97M-V's).", "of_which_eV": {"zero-point": -0.06, "spin–orbit": 0.0}, "dissociation_energy_of_FeOF⁺_into_these_in_ωB97M-V_eV": 7.21}, {"dissociative attachment": "e⁻ + FeOF → FeF⁻ + O", "eV": {"ωB97M-V": 2.7, "PBE0-D3(BJ)": 2.97, "r²SCAN-D4": 3.51, "B2GP-PLYP-D3(BJ)": 3.1, "CCSD(T)": 3.19}, "agreement": "They agree on its sign, and span 0.81 eV (30% of ωB97M-V's).", "of_which_eV": {"zero-point": -0.07, "spin–orbit": 0.0}, "dissociation_energy_of_FeOF⁻_into_these_in_ωB97M-V_eV": 5.24}, {"dissociative attachment": "e⁻ + FeOF → FeF + O⁻", "eV": {"ωB97M-V": 2.77, "PBE0-D3(BJ)": 2.9, "r²SCAN-D4": 3.41, "B2GP-PLYP-D3(BJ)": 3.04, "CCSD(T)": 3.22}, "agreement": "They agree on its sign, and span 0.64 eV (23% of ωB97M-V's).", "of_which_eV": {"zero-point": -0.06, "spin–orbit": 0.0}, "dissociation_energy_of_FeOF⁻_into_these_in_ωB97M-V_eV": 5.31}, {"ion pair": "e⁻ + FeOF → FeF⁺ + O⁻ + e⁻", "eV": {"ωB97M-V": 10.84, "PBE0-D3(BJ)": 11.16, "r²SCAN-D4": 11.72, "B2GP-PLYP-D3(BJ)": 11.26, "CCSD(T)": 11.47}, "agreement": "They agree on its sign, and span 0.88 eV (8% of ωB97M-V's).", "of_which_eV": {"zero-point": -0.05, "spin–orbit": 0.0}}]}, {"parts": [{"species": "FeO", "name": "iron monoxide", "spins": {"FeO": "quintet", "FeO⁺": "sextet", "FeO⁻": "quartet"}, "in_ωB97M-V_eV": {"adiabatic ionisation energy": 8.66, "adiabatic electron affinity": 1.58}}, {"species": "F", "name": "fluorine atom", "spins": {"F": "doublet", "F⁺": "triplet", "F⁻": "singlet"}, "in_ωB97M-V_eV": {"adiabatic ionisation energy": 17.43, "adiabatic electron affinity": 3.34}}], "thresholds": [{"bond dissociation energy at 0 K": "FeOF → FeO + F", "eV": {"ωB97M-V": 4.92, "PBE0-D3(BJ)": 4.9, "r²SCAN-D4": 5.02, "B2GP-PLYP-D3(BJ)": 5.65, "CCSD(T)": 5.26}, "agreement": "They agree on its sign, and span 0.75 eV (15% of ωB97M-V's).", "of_which_eV": {"zero-point": -0.04, "spin–orbit": -0.01}}, {"dissociative ionisation": "e⁻ + FeOF → FeO⁺ + F + 2 e⁻", "eV": {"ωB97M-V": 13.58, "PBE0-D3(BJ)": 13.52, "r²SCAN-D4": 13.71, "B2GP-PLYP-D3(BJ)": 13.54, "CCSD(T)": 13.72}, "agreement": "They agree on its sign, and span 0.20 eV (1% of ωB97M-V's).", "of_which_eV": {"zero-point": -0.05, "spin–orbit": 0.0}, "dissociation_energy_of_FeOF⁺_into_these_in_ωB97M-V_eV": 2.76}, {"dissociative ionisation": "e⁻ + FeOF → FeO + F⁺ + 2 e⁻", "eV": {"ωB97M-V": 22.35, "PBE0-D3(BJ)": 22.33, "r²SCAN-D4": 22.54, "B2GP-PLYP-D3(BJ)": 23.01, "CCSD(T)": 22.58}, "agreement": "They agree on its sign, and span 0.68 eV (3% of ωB97M-V's).", "of_which_eV": {"zero-point": -0.04, "spin–orbit": 0.0}, "dissociation_energy_of_FeOF⁺_into_these_in_ωB97M-V_eV": 11.53}, {"dissociative attachment": "e⁻ + FeOF → FeO⁻ + F", "eV": {"ωB97M-V": 3.33, "PBE0-D3(BJ)": 3.51, "r²SCAN-D4": 3.64, "B2GP-PLYP-D3(BJ)": 3.76, "CCSD(T)": 3.75}, "agreement": "They agree on its sign, and span 0.43 eV (13% of ωB97M-V's).", "of_which_eV": {"zero-point": -0.05, "spin–orbit": -0.05}, "dissociation_energy_of_FeOF⁻_into_these_in_ωB97M-V_eV": 5.87}, {"dissociative attachment": "e⁻ + FeOF → FeO + F⁻", "eV": {"ωB97M-V": 1.58, "PBE0-D3(BJ)": 1.68, "r²SCAN-D4": 1.73, "B2GP-PLYP-D3(BJ)": 2.29, "CCSD(T)": 1.92}, "agreement": "They agree on its sign, and span 0.71 eV (45% of ωB97M-V's).", "of_which_eV": {"zero-point": -0.04, "spin–orbit": 0.0}, "dissociation_energy_of_FeOF⁻_into_these_in_ωB97M-V_eV": 4.12}, {"ion pair": "e⁻ + FeOF → FeO⁺ + F⁻ + e⁻", "eV": {"ωB97M-V": 10.24, "PBE0-D3(BJ)": 10.3, "r²SCAN-D4": 10.43, "B2GP-PLYP-D3(BJ)": 10.19, "CCSD(T)": 10.38}, "agreement": "They agree on its sign, and span 0.24 eV (2% of ωB97M-V's).", "of_which_eV": {"zero-point": -0.05, "spin–orbit": 0.0}}]}], "notes": ["In ωB97M-V the lowest dissociative ionisation here is e⁻ + FeOF → FeF⁺ + O + 2 e⁻, at 12.31 eV. It's the lowest in the other methods too.", "In ωB97M-V the lowest dissociative attachment here is e⁻ + FeOF → FeO + F⁻, at 1.58 eV. It's the lowest in the other methods too."]}, "structures": [{"species": "FeOF", "spin": "sextet", "⟨S²⟩_in_ωB97M-V": 8.77, "spins_relaxed": ["doublet", "quartet", "sextet"], "electronic_energies_of_other_low_spins_over_this_one_eV": {"quartet": {"ωB97M-V": 0.0, "PBE0-D3(BJ)": 0.18, "r²SCAN-D4": 0.41, "B2GP-PLYP-D3(BJ)": 0.49, "note": "This is a mixture of spins (⟨S²⟩ is 4.53 in ωB97M-V), so the pure quartet's gap may differ much."}}, "starts_relaxed": {"by the learned potential": 26, "by DFT": 15}, "in_ωB97X-D3(BJ)": {"parts": [{"part": "Fe", "count": 1, "Hirshfeld_charge_e": 0.74, "Hirshfeld_spin": 4.1}, {"part": "O", "count": 1, "distances_Å": {"Fe–O": 1.631}, "Hirshfeld_charge_e": -0.39, "Hirshfeld_spin": 0.81}, {"part": "F", "count": 1, "distances_Å": {"Fe–F": 1.797}, "Hirshfeld_charge_e": -0.35, "Hirshfeld_spin": 0.1}], "angles_degrees": {"F–Fe–O": [176]}, "zero_point_energy_eV": 0.1, "harmonic_wavenumbers_cm⁻¹": "38 634 944", "atoms_Å": "Fe 0.000 0.000 0.000; O -0.846 -1.349 -0.354; F 1.025 1.424 0.387"}}, {"species": "FeOF⁺", "spin": "quintet", "⟨S²⟩_in_ωB97M-V": 6.15, "spins_relaxed": ["singlet", "triplet", "quintet", "septet"], "electronic_energies_of_other_low_spins_over_this_one_eV": {"triplet": {"ωB97M-V": 0.16, "PBE0-D3(BJ)": 0.3, "r²SCAN-D4": 0.84, "B2GP-PLYP-D3(BJ)": -0.04, "note": "This is a mixture of spins (⟨S²⟩ is 3.63 in ωB97M-V), so the pure triplet's gap may differ much."}, "septet": {"ωB97M-V": 0.16, "PBE0-D3(BJ)": 0.21, "r²SCAN-D4": 0.65, "B2GP-PLYP-D3(BJ)": -0.09}}, "starts_relaxed": {"by the learned potential": 72, "by DFT": 23}, "in_ωB97X-D3(BJ)": {"parts": [{"part": "Fe", "count": 1, "Hirshfeld_charge_e": 1.13, "Hirshfeld_spin": 3.37}, {"part": "O", "count": 1, "distances_Å": {"Fe–O": 1.558}, "Hirshfeld_charge_e": -0.03, "Hirshfeld_spin": 0.41}, {"part": "F", "count": 1, "distances_Å": {"Fe–F": 1.673}, "Hirshfeld_charge_e": -0.1, "Hirshfeld_spin": 0.22}], "angles_degrees": {"F–Fe–O": [109]}, "zero_point_energy_eV": 0.122, "harmonic_wavenumbers_cm⁻¹": "229 805 928", "atoms_Å": "Fe 0.000 0.000 0.000; O -1.244 -0.569 -0.747; F 0.525 1.389 -0.771"}}, {"species": "FeOF⁻", "spin": "quintet", "⟨S²⟩_in_ωB97M-V": 6.02, "spins_relaxed": ["singlet", "triplet", "quintet", "septet"], "starts_relaxed": {"by the learned potential": 44, "by DFT": 11}, "in_ωB97X-D3(BJ)": {"parts": [{"part": "Fe", "count": 1, "Hirshfeld_charge_e": 0.13, "Hirshfeld_spin": 3.61}, {"part": "O", "count": 1, "distances_Å": {"Fe–O": 1.671}, "Hirshfeld_charge_e": -0.68, "Hirshfeld_spin": 0.31}, {"part": "F", "count": 1, "distances_Å": {"Fe–F": 1.875}, "Hirshfeld_charge_e": -0.45, "Hirshfeld_spin": 0.08}], "angles_degrees": {"F–Fe–O": [180]}, "zero_point_energy_eV": 0.103, "harmonic_wavenumbers_cm⁻¹": "151 154 509 855", "atoms_Å": "Fe 0.000 0.000 0.000; O -1.108 -0.481 -1.155; F 1.243 0.541 1.295"}}], "notes_on_the_results": {"doubts": ["ωB97M-V is 0.63 eV from CCSD(T) for e⁻ + FeOF → FeF⁺ + O⁻ + e⁻ (and over 0.35 eV for 5 more thresholds), so the main value is unsure.", "CCSD(T) is unsure, since its triples move it by 0.74 eV for e⁻ + FeOF → FeF + O⁺ + 2 e⁻ (and over 0.6 eV for 2 more thresholds).", "The double hybrid lies 0.77 eV outside the other functionals' range for the adiabatic ionisation energy (and over 0.6 eV for 1 threshold). Either side may be wrong, as where one determinant describes a species badly.", "The quartet of FeOF lies too close to its sextet to be sure of its spin.", "The methods disagree on the spin of FeOF⁺: the triplet is lower in B2GP-PLYP-D3(BJ), by up to 0.04 eV. The relaxed FeOF⁺ is taken as the quintet in every method.", "The methods disagree on the spin of FeOF⁺: the septet is lower in B2GP-PLYP-D3(BJ), by up to 0.09 eV. The relaxed FeOF⁺ is taken as the quintet in every method.", "In the reference determinant of CCSD(T), FeOF⁺ is a mixture of spins (⟨S²⟩ is 6.64, against 6.00 for a pure quintet), which makes CCSD(T) and B2GP-PLYP-D3(BJ) less sure.", "In B2GP-PLYP-D3(BJ), FeOF⁺ slid away from the electronic state that it started in.", "The quartet of FeF lies too close to its sextet to be sure of its spin.", "In ωB97M-V, FeO⁻ is a mixture of spins (⟨S²⟩ is 4.30, against 3.75 for a pure quartet), and no energy is corrected for that.", "In ωB97M-V, FeOF⁺ at the neutral's structure is a mixture of spins (⟨S²⟩ is 6.71, against 6.00 for a pure quintet), and no energy is corrected for that."]}, "run_times": ["search over shapes, conformers and spins, with the learned potential OrbMol-v2, 2 runs (2 to 3 atoms): 14 s each on 4 vCPUs (AMD EPYC).", "ωB97X-D3(BJ) relaxations of a neutral species, with its vibrations, and its single points in four functionals and with spin–orbit coupling, and its ions at that structure, its Hartree–Fock orbitals and its dipole in small fields, in PySCF, 5 runs (1 to 3 atoms): 14 to 398 s each on 4 vCPUs (AMD EPYC).", "CCSD(T) in a quadruple-zeta basis, in PySCF, 12 runs (2 to 3 atoms): 40 to 304 s each on 8 vCPUs (AMD EPYC, Intel Xeon).", "search over the ions' shapes, conformers and spins, with the learned potential OrbMol-v2 (3 atoms): 30 s on 4 vCPUs (AMD EPYC).", "ωB97X-D3(BJ) relaxations of a cation, with its vibrations, and its single points in four functionals and with spin–orbit coupling, in PySCF, 5 runs (1 to 3 atoms): 7 to 429 s each on 4 vCPUs (AMD EPYC, Intel Xeon).", "ωB97X-D3(BJ) relaxations of an anion, with its vibrations, and its single points in four functionals and with spin–orbit coupling, in PySCF, 5 runs (1 to 3 atoms): 10 to 247 s each on 4 vCPUs (AMD EPYC).", "CCSD(T) in a quadruple-zeta basis, in PySCF, 6 runs (1 atoms): 5 to 10 s each on 4 vCPUs (AMD EPYC)."]}